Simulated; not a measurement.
{"formula": "Mg2AsN3", "space_group": "Cmc2_1", "property": "point defect", "of": {"defect": "Tb on Mg's site"}, "method": {"name": "HSE06 supercell at one k-point, with the atoms held where r²SCAN left them after a search in PBEsol, and corrected for its size, with the 4f electrons of Tb held in the core, as many as Tb³⁺ has", "program": "VASP 6.6.1, with our DFT code for the band gap and the permittivities, and pydefect 0.10.1 for the correction", "known_error": "This sort of defect wasn't checked systematically, but donors' levels deeper than 0.1 eV were 0.3 eV from measured ones on average, and anion vacancies' 0.5 eV; any level at which the 4f shell of Tb gains or loses an electron is missing, and so is any charge that needs one."}, "notes": ["Charges from +1 to −1 were calculated, in a supercell of 72 atoms whose images lie 9.9 Å apart. There, at one mean-value k-point, away from Γ, VASP relaxed twelve defect structures with PBEsol, and then, with r²SCAN, the best at each charge that the defect held. A relaxation stops, often at its first step in the second functional, once it is predicted to gain under 4 meV more in the first or 8 meV in the second, and that gain is counted. One that runs out of steps may have up to 50 meV left. The size correction (after Kumagai and Oba) uses a static permittivity of 7.6 to 10.5 by axis.", "The 4f electrons of Tb are held in the core, so any band edge, level or trapping that they would bring is left out.", "This Tb has its usual valence at a charge of +1, so at −1 the last electrons may be trapped on the host's atoms beside it. Only the nearest neighbours are listed, so longer bonds may be left out.", "The remaining notes are on the crystal's structure and ground state.", "The gap in r²SCAN is typically 20 to 30% too narrow, by our tests."], "caution": "Some of these results are doubtful; see the notes after them.", "structure": {"cell": {"a": 9.93, "b": 5.745, "c": 5.036}, "sites": [["Mg", "8b", 0.1661, 0.163, 0], ["As", "4a", 0, 0.3334, 0.5005], ["N", "4a", 0, 0.3675, 0.8674], ["N", "8b", 0.1494, 0.1884, 0.4138]], "relaxed_in": "r²SCAN", "starting_structure": "a calculated one, made by putting other elements into a structure from the Materials Project or the Crystallography Open Database and relaxing it with the learned potential PET-OMat"}, "values": {"host_band_gap_eV": 4.1, "stable_charges": [1, -1], "transition_levels": [{"charges": "+1/-1", "above_valence_band_eV": 3.61, "below_conduction_band_eV": 0.49}]}, "ground_state": {"method": "r²SCAN", "program": "our DFT code", "energy_above_hull_meV_per_atom": 0, "magnetic_order": "none"}, "notes_on_the_results": {"notes": ["VASP then ran HSE06 on four of the defect's structures and on the perfect cell, with the atoms held. Those are the states that were stable in r²SCAN or might become so, and the hybrid hasn't tested any other charge. The valence-band top is the perfect cell's highest level, moved by r²SCAN's step from its k-point to the true top, and the gap of 4.1 eV is HSE06's by our DFT code.", "As the Fermi level rises through the gap, the defect's charge goes from +1 to −1. (+1/−1) lies 3.61 eV above the valence-band top and 0.49 eV below the conduction-band bottom. It takes more than one electron at once (negative U), and there the charge 0 lies 0.43 eV higher by a hydrogen-like estimate.", "Counting from the valence-band top, the study from r²SCAN's energies, in the same gap, has (+1/−1) at 3.59 eV. Not all of that study's levels are settled.", "At a charge of +1, it has 5 N at 2.21 to 2.63 Å, where Mg had 4 N at 2.07 to 2.13 Å. At a charge of −1, it has 5 N at 2.24 to 2.54 Å, where Mg had 4 N at 2.07 to 2.13 Å, and one N atom has moved 1.0 Å towards the defect's site.", "HSE06 often makes so wide a gap too narrow, by a few tenths of an eV or, in the widest, by over 2 eV, so levels may lie further from one edge or both than is given, and one just inside the true gap may be missed."]}, "run_times": {"this_property": ["Our DFT code, r²SCAN single point (12 atoms, 72 k-points): 6 s on 4 vCPUs (Intel Xeon 6975P-C).", "Our DFT code, HSE06 single point with band energies (12 atoms, 36 k-points, bands at 3 k-points): 38 s on 16 vCPUs (Intel Xeon).", "Our DFT code, r²SCAN single point with band energies (12 atoms, 126 k-points, bands at 4 k-points): 8 s on 4 vCPUs (AMD EPYC 9R14).", "Our DFT code, r²SCAN DFPT Γ-point phonons, permittivity and Born charges with their ground state (12 atoms, 72 k-points, further k-points of its own for the field's response): 28 s on 16 vCPUs (AMD EPYC).", "pydefect, finite-size charge corrections, 21 runs: 2 to 3 s each on 4 vCPUs, summing to 46 s.", "Its runs, timed or not, include those on the perfect crystal, and the semilocal search for the defect's structures."]}}